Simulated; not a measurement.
{"formula": "MgRhSb", "space_group": "Pnma", "property": "optical response and colour of a metal", "method": {"name": "r²SCAN", "program": "dft", "known_error": "In our tests on 21 metals, its reflectance near 633 nm missed the measured one by 4 percentage points in the median, but by 19 to 28 in copper, TiN and AuAl₂, and in an earlier test by 38 in VN."}, "notes": ["The spectrum is that of independent particles, without local fields or spin–orbit coupling. The free electrons' damping isn't calculated, but taken as 0.1 eV. The transitions between bands are smeared by 0.1 eV, and their lifetimes, which would smooth peaks and dips, are left out.", "A reflectance is a flat surface's at normal incidence, and the colour is that of its mirror reflection in daylight. They and ε are means over polarisations. The film is free-standing and has that mean ε, and the sunlight is AM1.5G. The sphere is far smaller than the wavelength, and a value for a range is a mean over photon energy.", "The lowest plasmon is taken as the first energy at which ε₁ rises through zero with an ε₂ under 2, or under 5 if that zero is sharp. The strongest peak of energy loss can lie far higher. Over 8 eV ε₁ often grazes zero, so the plasmon can be many eV wide, and another zero could have counted. Its energy hasn't been tested against measurement."], "caution": "The crystal's structure or ground state is in some doubt; see the notes after the results.", "structure": {"cell": {"a": 7.042, "b": 4.532, "c": 7.279}, "sites": [["Mg", "4c", 0.0237, 0.25, 0.2064], ["Rh", "4c", 0.3605, 0.25, 0.9507], ["Sb", "4c", 0.2269, 0.25, 0.6107]], "relaxed_in": "r²SCAN", "starting_structure": "a calculated one from the Alexandria database"}, "values": {"unscreened_plasma_energy_of_free_electrons_eV": 3.62, "least_unscreened_plasma_energy_over_polarisations_eV": 2.62, "polarisation_of_plasmon_and_onset": "along b", "lowest_plasmon_eV": 16.3, "interband_onset_eV": null, "reflectance_percent": {"450 nm": 41, "550 nm": 42, "633 nm": 40, "650 nm": 41}, "permittivity_at_633_nm": {"ε1": 2.6, "ε2": 11}, "interband_ε2": {"0.5 eV": 30, "0.75 eV": 29, "1 eV": 31, "1.25 eV": 23, "1.5 eV": 20, "2 eV": 11, "3 eV": 12, "5 eV": 7.7}, "colour_CIELAB": {"L*": 71, "a*": -2, "b*": 1, "C*": 2}, "sunlight_absorbed_by_an_opaque_piece_percent": 49, "daylight_through_a_10_nm_film_percent": 35, "width_of_hyperbolic_range_eV": 0.0, "absorption_of_a_small_sphere_in_water_um2_per_um3": {"400 to 700 nm": 17, "700 to 1350 nm": 7.3}, "mean_interband_ε2_from_800_to_2500_nm": 27}, "ground_state": {"method": "r²SCAN", "program": "dft", "energy_above_hull_meV_per_atom": 88, "magnetic_order": "none"}, "notes_on_the_results": {"notes": ["The free electrons' plasma energy is 3.62 eV (2.6 along a, 4.7 along b and 3.3 along c). The plasmon is given for light polarised along b, where the crystal conducts best. That polarisation's ε₁ first rises through zero at 1.90 eV, but with an ε₂ of 12 that is too damped to count as a plasmon. The lowest zero that is sharp, or has little loss, is the plasmon at 16.30 eV.", "For light polarised along b, the ε₂ of the transitions between bands is already over 1 at 0.3 eV, the lowest energy that is looked at, so no onset is given. A clear window, in which it stays under 1 just above the plasmon, is looked for only where the plasmon lies under 5 eV.", "At 633 nm, depending on the polarisation, it reflects 34% along a, 44% along b and 42% along c, a contrast of 9 points by the unrounded values.", "Between 0.5 and 5 eV, a small sphere of it in water absorbs with its most prominent peak at 1.81 eV, where its cross-section for each volume is 16 μm² per μm³ and ε is −0.33 + 9.3i for the polarisation that absorbs most. By 5 eV that cross-section has risen further, to 54. The sphere's plasmon needs ε₁ near −3.5 and a small ε₂.", "From 0.50 eV to 1.55 eV, ε₁ is negative for one polarisation and positive for another, and that is the widest of several such stretches. But to count as hyperbolic it has to be larger in size than ε₂ in both, and no such range is 0.05 eV wide. Within that stretch it comes nearest at 1.40 eV, where ε is −1.9 + 26i along a, −12 + 20i along b and 5.6 + 20i along c.", "The remaining notes are on the crystal's structure and ground state.", "Another structure of this formula, one from OQMD in space group F-43m, lies 57 meV per atom below the crystal."]}, "run_times": {"this_property": ["r²SCAN single point with independent-particle optics (12 atoms, 240 k-points, 60-point k-mesh for the optics, 176 bands, k·p interpolation between the k-points): 8.4 min on 4 vCPUs (Intel Xeon)."]}}